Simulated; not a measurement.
{"material": "amorphous SiO₂/largely crystalline HfO₂ with an oxide layer of 75% Sn and 25% Ge", "family": "dipole layers between amorphous silica and largely crystalline hafnia", "design": {"dopant": "Sn", "codopant": "Ge", "share": 25}, "added_cations_1e14_per_cm2": {"Ge": 1.81, "Sn": 5.44}, "method": "Learned potentials made this structure. NEP89 quenched the two films, and PET-MAD relaxed them, and then, with every mass set to 25 u, melted the middle of the stack at 5000 K, held it at 3200 K for 4.5 ps, cooled it to 1400 K in 9 ps and then to 100 K, and relaxed it. r²SCAN at 500 eV (PAW, Γ point, dipole correction) then relaxed it for up to 12 steps, towards 0.12 eV/Å. Atoms tagged 0 stayed where the potentials put them, and those tagged 2 moved as one body. The undoped stacks' and crystalline oxides' values were calculated beforehand in the DFT code, with the same PAW files. A threshold shift is the vacuum step of a blank, which is the same stack with a layer of HfO₂, less this stack's.", "check_against_measurements": "This method missed its check: for six elements, differences between mean shifts were 0.32 V off, where 0.25 was allowed and predicting no change gives 0.44. That supports a large change's direction, and not its size. The other quantities are unchecked. No measured shift was compared for Ge. No measured shift was compared for Sn.", "limits": "There is no silicon channel, gate metal or fixed charge, and the layer was put at the interface by hand. The potentials have no explicit long-range electrostatics. PET-MAD's energies favour large dipoles more than r²SCAN's do, so it probably exaggerates differences between layers. The slab's free faces can set its gap. The melt's height is fixed by an assumed volume for each oxide, which the added thickness mostly repeats.", "note": "This is one small glass. Its step scatters from glass to glass by 0.6 to 1.2 V, depending on the layer, so only the mean of many is a prediction. A state's shares are as the DFT code divides it among the atoms, and another division would give other shares.", "zero_of_the_shifts": "The blank only adds HfO₂ to HfO₂, which should shift nothing, yet its vacuum step lies 0.26 ± 0.05 V from that of the stack with no layer, for an unknown cause. So the zero of these shifts is unsure by about that much, and those from the blank were mostly more negative than the measured ones.", "threshold_shift_of_all_cells_V": {"mean": 0.03, "standard_error": 0.074, "cells": 123, "mean_from_the_stack_with_no_layer": 0.295}, "r2SCAN": {"vacuum_step_hafnia_less_silica_eV": -1.967, "slab_gap_eV": 3.096, "highest_filled_state_shares": {"O": 0.96, "Si": 0.03, "Hf": 0.01, "Sn": 0.0, "Ge": 0.0}, "lowest_empty_state_shares": {"O": 0.57, "Si": 0.03, "Hf": 0.08, "Sn": 0.31, "Ge": 0.01}, "threshold_shift_V": 0.277, "largest_force_left_eV_per_angstrom": 0.051, "dopants": {"Ge": {"effective_coordination_number": 3.95, "oxygen_bond_angstrom": 1.762, "share_of_its_oxygens_on_Si": 0.25, "share_of_its_oxygens_on_Hf": 0.75}, "Sn": {"effective_coordination_number": 4.62, "oxygen_bond_angstrom": 2.009, "share_of_its_oxygens_on_Si": 0.54, "share_of_its_oxygens_on_Hf": 0.5}}, "Si_O_Si_bridges": 38, "oxygens_on_one_Si": 20, "O_O_bonds": 0}, "structure_from_the_learned_potentials": {"cell_angstrom": [10.5, 10.5, 29.0], "elements": "O O O O O O O O O Si O O Si Si O Si Si Si O O O O O O O Si O O O O O Si O O O O O O O O O O Si Si Si O Si O O O Si O O O Si Si O O Si Si Si O Si O Si Si O O Si O Si Si O Hf O O O O O O O Hf Hf O O O Hf Hf O Hf O O O Hf Hf O Hf O O O Hf O O O O O O Hf O O O O Hf O O Hf O Hf Hf O O O O Hf O Hf O O O O O Hf O Hf Hf O Hf Hf O Hf O Hf O O O O Sn Sn O O O Sn O Sn O O Sn O O O O Sn O Ge O O Ge O", "tags": "100100010010101110101101110110001101111000110010000000101110111110110000222121121221112121122211111112121211212221111122122112111222221221222122111111111111111111111111", "positions_angstrom": [[2.888, 1.682, 10.51], [7.977, 2.748, 6.772], [0.426, 9.484, 7.354], [4.516, 6.587, 13.281], [2.584, 2.646, 5.644], [4.185, 0.449, 6.106], [9.515, 9.741, 5.168], [1.472, 5.716, 9.673], [2.039, 4.202, 7.671], [7.746, 1.691, 7.967], [1.344, 1.289, 12.719], [6.371, 1.012, 7.511], [2.124, 0.788, 9.37], [0.568, 9.525, 5.728], [5.63, 4.149, 13.707], [5.237, 4.75, 9.522], [1.279, 5.351, 11.237], [9.56, 9.828, 8.142], [5.62, 0.53, 10.339], [1.297, 8.131, 5.23], [8.408, 6.109, 10.104], [2.665, 9.781, 9.533], [8.597, 4.931, 5.53], [7.91, 6.427, 12.746], [7.465, 2.177, 9.493], [0.323, 4.804, 14.92], [0.085, 3.268, 6.142], [8.727, 4.115, 11.808], [5.296, 5.618, 10.894], [8.351, 9.051, 7.386], [9.152, 0.88, 7.972], [5.559, 10.349, 6.763], [3.366, 3.025, 12.795], [10.46, 6.155, 11.762], [2.138, 6.81, 7.406], [0.598, 0.85, 9.866], [9.449, 9.494, 9.749], [6.444, 2.267, 12.001], [1.028, 3.772, 11.509], [9.245, 4.48, 8.114], [2.243, 1.184, 7.797], [7.773, 6.522, 7.481], [8.872, 5.717, 11.623], [4.296, 6.621, 11.699], [9.147, 3.828, 6.606], [1.614, 5.299, 5.348], [6.34, 2.744, 13.54], [8.038, 7.598, 5.145], [1.598, 0.23, 5.395], [6.657, 4.666, 8.741], [1.607, 3.85, 6.152], [4.051, 5.562, 8.664], [10.165, 6.702, 6.51], [6.602, 9.758, 5.624], [6.128, 2.05, 10.434], [1.216, 6.734, 6.071], [0.086, 9.178, 16.917], [8.567, 8.042, 14.629], [2.909, 1.647, 12.144], [2.69, 1.112, 6.227], [8.142, 6.494, 14.37], [2.793, 5.802, 11.769], [10.122, 10.5, 10.85], [3.791, 0.32, 12.572], [0.867, 10.293, 13.354], [8.066, 5.465, 8.662], [5.041, 3.18, 9.915], [10.402, 0.119, 14.631], [8.619, 6.443, 6.109], [5.19, 9.317, 7.995], [2.451, 5.576, 8.419], [8.099, 9.102, 5.775], [5.648, 3.928, 22.038], [4.179, 7.429, 23.425], [2.883, 2.182, 23.8], [5.28, 7.156, 17.514], [5.325, 9.179, 23.851], [7.221, 5.732, 20.277], [9.287, 9.254, 19.638], [8.178, 3.93, 21.848], [9.562, 1.35, 19.334], [6.765, 5.679, 22.329], [1.514, 2.182, 22.325], [1.842, 2.114, 20.254], [5.757, 4.309, 17.795], [7.543, 8.502, 17.581], [1.516, 9.181, 22.323], [0.835, 5.518, 18.356], [0.076, 2.179, 23.852], [3.352, 7.344, 19.75], [8.034, 0.525, 16.178], [2.884, 9.184, 23.798], [2.882, 5.685, 23.799], [4.178, 0.429, 23.428], [8.078, 4.145, 19.357], [7.073, 2.363, 20.01], [3.36, 3.997, 19.838], [4.559, 1.643, 16.991], [3.705, 4.089, 15.622], [1.856, 5.655, 20.223], [5.363, 9.182, 17.297], [2.928, 7.431, 21.841], [1.818, 9.19, 20.231], [5.323, 5.678, 23.851], [2.096, 3.858, 18.32], [8.133, 5.682, 23.804], [10.042, 4.088, 19.154], [7.942, 0.292, 19.731], [0.398, 3.931, 22.039], [1.977, 7.328, 18.251], [0.399, 7.431, 22.038], [0.077, 9.18, 23.851], [9.429, 7.43, 23.431], [9.283, 1.131, 11.68], [1.799, 0.48, 18.242], [5.987, 2.294, 18.139], [6.891, 9.046, 20.256], [3.661, 4.792, 13.717], [4.177, 3.928, 23.429], [8.179, 0.43, 21.846], [9.979, 6.935, 19.048], [8.135, 2.182, 23.806], [8.18, 7.429, 21.846], [1.519, 0.079, 16.157], [7.911, 5.823, 17.995], [6.766, 2.181, 22.331], [6.399, 0.308, 18.348], [2.77, 1.346, 15.094], [4.373, 5.692, 19.787], [2.928, 0.431, 21.842], [5.65, 0.431, 22.038], [9.431, 0.429, 23.429], [0.4, 0.43, 22.035], [1.514, 5.682, 22.325], [0.584, 2.282, 18.637], [5.325, 2.179, 23.855], [6.766, 9.18, 22.328], [3.167, 0.448, 19.73], [5.652, 7.429, 22.037], [9.428, 3.93, 23.432], [8.134, 9.183, 23.803], [8.016, 7.493, 19.462], [2.926, 3.931, 21.844], [0.076, 5.681, 23.853], [7.854, 2.614, 14.161], [5.339, 1.705, 14.453], [10.043, 2.807, 12.417], [8.961, 2.202, 15.777], [0.299, 9.56, 12.024], [4.363, 2.178, 19.568], [6.942, 6.031, 15.399], [0.498, 8.699, 18.822], [1.653, 5.17, 14.141], [8.7, 9.241, 16.101], [2.046, 9.524, 14.203], [10.367, 3.214, 14.458], [4.559, 9.529, 9.809], [5.672, 9.403, 15.324], [4.168, 9.221, 19.152], [9.465, 5.598, 14.576], [0.245, 1.762, 16.701], [4.071, 10.164, 14.452], [3.387, 9.639, 16.435], [4.08, 2.437, 15.532], [4.4, 8.072, 11.053], [0.425, 4.945, 16.523], [6.391, 5.835, 17.078], [7.95, 2.94, 17.465]]}, "structure_after_r2SCAN": {"cell_angstrom": [10.5, 10.5, 29.0], "elements": "O O O O O O O O O Si O O Si Si O Si Si Si O O O O O O O Si O O O O O Si O O O O O O O O O O Si Si Si O Si O O O Si O O O Si Si O O Si Si Si O Si O Si Si O O Si O Si Si O Hf O O O O O O O Hf Hf O O O Hf Hf O Hf O O O Hf Hf O Hf O O O Hf O O O O O O Hf O O O O Hf O O Hf O Hf Hf O O O O Hf O Hf O O O O O Hf O Hf Hf O Hf Hf O Hf O Hf O O O O Sn Sn O O O Sn O Sn O O Sn O O O O Sn O Ge O O Ge O", "tags": "100100010010101110101101110110001101111000110010000000101110111110110000222121121221112121122211111112121211212221111122122112111222221221222122111111111111111111111111", "positions_angstrom": [[2.994, 1.697, 10.428], [7.977, 2.748, 6.772], [0.426, 9.484, 7.354], [4.625, 6.649, 13.24], [2.584, 2.646, 5.644], [4.185, 0.449, 6.106], [9.515, 9.741, 5.168], [1.469, 5.739, 9.659], [2.039, 4.202, 7.671], [7.746, 1.691, 7.967], [1.561, 1.264, 12.635], [6.371, 1.012, 7.511], [2.155, 0.8, 9.355], [0.568, 9.525, 5.728], [5.85, 4.176, 13.668], [5.249, 4.777, 9.525], [1.381, 5.382, 11.227], [9.56, 9.828, 8.142], [5.737, 0.559, 10.281], [1.297, 8.131, 5.23], [8.465, 6.137, 10.07], [2.682, 9.788, 9.555], [8.597, 4.931, 5.53], [8.02, 6.387, 12.68], [7.522, 2.23, 9.479], [0.539, 4.822, 14.758], [0.085, 3.268, 6.142], [8.834, 4.095, 11.688], [5.368, 5.689, 10.862], [8.351, 9.051, 7.386], [9.152, 0.88, 7.972], [5.559, 10.349, 6.763], [3.555, 3.076, 12.668], [10.542, 6.146, 11.76], [2.138, 6.81, 7.406], [0.639, 0.898, 9.869], [9.494, 9.492, 9.747], [6.582, 2.249, 11.989], [1.162, 3.788, 11.462], [9.245, 4.48, 8.114], [2.243, 1.184, 7.797], [7.773, 6.522, 7.481], [8.969, 5.704, 11.552], [4.381, 6.707, 11.66], [9.147, 3.828, 6.606], [1.614, 5.299, 5.348], [6.572, 2.775, 13.507], [8.038, 7.598, 5.145], [1.598, 0.23, 5.395], [6.657, 4.666, 8.741], [1.607, 3.85, 6.152], [4.051, 5.562, 8.664], [10.165, 6.702, 6.51], [6.602, 9.758, 5.624], [6.204, 2.088, 10.43], [1.216, 6.734, 6.071], [0.586, 9.059, 16.623], [8.854, 8.062, 14.396], [3.094, 1.686, 12.058], [2.69, 1.112, 6.227], [8.35, 6.527, 14.265], [2.902, 5.874, 11.677], [10.21, 10.476, 10.826], [4.072, 0.416, 12.456], [1.137, 10.248, 13.21], [8.066, 5.465, 8.662], [5.089, 3.215, 9.977], [10.657, 0.01, 14.499], [8.619, 6.443, 6.109], [5.19, 9.317, 7.995], [2.451, 5.576, 8.419], [8.099, 9.102, 5.775], [6.296, 3.934, 21.734], [4.826, 7.435, 23.122], [3.53, 2.188, 23.497], [5.698, 7.203, 17.523], [5.972, 9.184, 23.547], [7.863, 5.733, 20.01], [9.872, 9.357, 19.217], [8.825, 3.936, 21.544], [10.016, 1.61, 19.179], [7.412, 5.684, 22.025], [2.162, 2.188, 22.022], [2.404, 2.117, 19.946], [6.013, 4.307, 17.544], [8.02, 8.521, 17.277], [2.163, 9.186, 22.02], [1.42, 5.558, 18.069], [0.724, 2.184, 23.548], [4.004, 7.369, 19.402], [8.526, 0.542, 16.143], [3.531, 9.189, 23.494], [3.529, 5.691, 23.496], [4.826, 0.434, 23.124], [8.696, 4.094, 19.171], [7.574, 2.374, 19.77], [3.962, 4.057, 19.537], [4.733, 1.756, 17.045], [3.869, 4.138, 15.515], [2.481, 5.681, 19.907], [5.941, 9.216, 17.076], [3.576, 7.436, 21.537], [2.441, 9.159, 19.947], [5.971, 5.684, 23.547], [2.637, 3.878, 18.043], [8.78, 5.687, 23.501], [10.637, 4.178, 18.928], [8.505, 0.328, 19.416], [1.046, 3.937, 21.735], [2.571, 7.342, 17.934], [1.047, 7.437, 21.734], [0.724, 9.186, 23.547], [10.077, 7.436, 23.127], [9.398, 1.076, 11.726], [2.156, 0.39, 18.046], [6.406, 2.322, 17.975], [7.507, 9.06, 19.947], [3.867, 4.808, 13.622], [4.825, 3.934, 23.125], [8.826, 0.436, 21.543], [10.553, 6.98, 18.754], [8.782, 2.188, 23.502], [8.827, 7.435, 21.543], [1.907, 0.072, 15.967], [8.338, 5.802, 17.734], [7.413, 2.186, 22.027], [6.86, 0.363, 18.098], [3.061, 1.414, 14.951], [5.0, 5.71, 19.631], [3.576, 0.437, 21.538], [6.298, 0.436, 21.735], [10.078, 0.435, 23.126], [1.047, 0.436, 21.731], [2.161, 5.688, 22.021], [1.106, 2.347, 18.388], [5.972, 2.185, 23.552], [7.414, 9.186, 22.024], [3.713, 0.5, 19.42], [6.3, 7.435, 21.734], [10.076, 3.936, 23.129], [8.781, 9.189, 23.5], [8.602, 7.496, 19.144], [3.573, 3.936, 21.541], [0.723, 5.686, 23.55], [8.106, 2.613, 14.074], [5.617, 1.762, 14.503], [10.159, 2.802, 12.286], [9.316, 2.254, 15.647], [0.496, 9.526, 11.918], [4.945, 2.213, 19.49], [7.128, 6.141, 15.282], [1.115, 8.735, 18.531], [1.839, 5.232, 13.962], [9.232, 9.29, 15.798], [2.37, 9.553, 14.03], [10.606, 3.231, 14.292], [4.591, 9.612, 9.802], [6.084, 9.458, 15.095], [4.738, 9.307, 18.866], [9.638, 5.582, 14.526], [0.643, 1.762, 16.502], [4.437, 10.236, 14.298], [3.819, 9.715, 16.214], [4.308, 2.497, 15.53], [4.5, 8.172, 11.063], [0.744, 4.868, 16.35], [6.74, 5.836, 16.973], [8.354, 3.026, 17.289]]}, "run_times": ["melt and quench of 2 cells with the learned potential PET-MAD, 64 runs (168 atoms): 3,478 to 8,667 s each on 4 vCPUs (AMD EPYC).", "r²SCAN relaxation, 128 runs (168 atoms): 98 to 833 s each on 16 vCPUs (AMD EPYC, Intel Xeon).", "HSE06 single point, 4 runs (168 atoms): 520 to 907 s each on 16 vCPUs (AMD EPYC, Intel Xeon)."]}